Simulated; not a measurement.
{"formula": "Nb3Ga", "space_group": "Pm-3n", "property": "surface energy and work function", "of": {"face": "(1 1 0)", "terminations": ["half a plane of Nb, with Nb at 0.91 Å and Nb at 1.83 Å beneath it as cut", "half a plane of Nb, with Ga at 0.91 Å beneath it as cut"]}, "method": {"name": "r²SCAN on a slab", "program": "dft", "known_error": "In our r²SCAN tests, work functions were 0.2 eV too low on average and up to 0.7 (37 faces of 16 crystals), and five elements' mean surface energies within 21% of measurement; compounds' are untested."}, "notes": ["The surface stress is rough: in our test on one face of a metal, it went from 0.8 to 1.9 N/m with the mesh and the thickness.", "The cut leaves half of one plane on each side, and a face that ends in a whole plane can have very different values.", "The cut breaks 31.8 Nb–Nb (2.58 to 3.16 Å) and 26.5 Nb–Ga (2.89 Å) bonds per nm², for the two new faces together.", "The slab's two sides differ, so its energy and stress are their means, and any pair of numbers is in the order of the terminations.", "The slab is bare and stoichiometric. A learned potential (PET-OMat) chose its cut and starting positions, from which r²SCAN relaxed it, with its middle held. A reconstruction may have been missed, and no other thickness was tried."], "values": {"mean_surface_energy_J_per_m2": 2.22, "work_function_eV": [3.83, 3.98], "mean_tensile_surface_stress_averaged_over_directions_N_per_m": 1.8, "outer_atoms_move_out_from_slab_middle_A": [{"Nb": -0.17}, {"Nb": -0.23}]}, "structure": {"cell": {"a": 5.164}, "sites": [["Nb", "6c", 0.25, 0, 0.5], ["Ga", "2a", 0, 0, 0]], "relaxed_in": "r²SCAN", "starting_structure": "a measured one from the Crystallography Open Database", "slab": {"atoms": 48, "thickness_A": 11.0, "surface_cell": {"a": 5.16, "b": 14.61, "gamma": 90.0}}}, "ground_state": {"method": "r²SCAN", "program": "dft", "energy_above_hull_meV_per_atom": 45, "magnetic_order": "none"}, "notes_on_the_results": {"notes": ["Another cut of this face gives 2.19 J/m², as the mean of its two sides.", "Another cut of this face gives 2.25 J/m²."]}, "run_times": {"this_property": ["The learned potential PET-OMat, first guess at the structure, which DFT may not use (8 atoms): 10 s on 4 vCPUs (AMD EPYC).", "The learned potential PET-OMat, screening and relaxations of candidate slabs, 3 runs (at most 112 atoms): from 51 s (1 face) to 98 s (8 faces) on 16 vCPUs, summing to 3.5 min.", "r²SCAN relaxation in a fixed cell, 7 runs (cell with vacuum): from 28 s (24 atoms, 35 k-points, 6 steps) to 2.2 min (48 atoms, 21 k-points, 6 steps) on 16 vCPUs (AMD EPYC), summing to 7.0 min.", "r²SCAN single point, 10 runs: from 16 s (16 atoms, 832 k-points) to 2.2 min (48 atoms, 44 k-points, cell with vacuum) on 16 vCPUs (AMD EPYC), summing to 9.3 min.", "r²SCAN single point, 3 runs (8 atoms): from 14 s (1,573 k-points) to 66 s (1,736 k-points) on 4 vCPUs (AMD EPYC), summing to 2.2 min.", "Together these used 5.4 vCPU-hours.", "These runs were for 7 cuts of its faces together."]}}